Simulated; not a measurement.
{"material": "amorphous SiO₂/largely crystalline HfO₂ with an oxide layer of 75% Tl and 25% Ti", "family": "dipole layers between amorphous silica and largely crystalline hafnia", "design": {"dopant": "Tl", "codopant": "Ti", "share": 25}, "added_cations_1e14_per_cm2": {"Ti": 1.81, "Tl": 5.44}, "method": "Learned potentials made this structure. NEP89 quenched the two films, and PET-MAD relaxed them, and then, with every mass set to 25 u, melted the middle of the stack at 5000 K, held it at 3200 K for 4.5 ps, cooled it to 1400 K in 9 ps and then to 100 K, and relaxed it. r²SCAN at 500 eV (PAW, Γ point, dipole correction) then relaxed it for up to 12 steps, towards 0.12 eV/Å. Atoms tagged 0 stayed where the potentials put them, and those tagged 2 moved as one body. The undoped stacks' and crystalline oxides' values were calculated beforehand in the DFT code, with the same PAW files. A threshold shift is the vacuum step of a blank, which is the same stack with a layer of HfO₂, less this stack's.", "check_against_measurements": "This method missed its check: for six elements, differences between mean shifts were 0.32 V off, where 0.25 was allowed and predicting no change gives 0.44. That supports a large change's direction, and not its size. The other quantities are unchecked. Measured with Ti alone, in other stacks: about +0.25 V for 1 nm of its oxide (Maeng et al., Applied Physics Letters 96, 082905, 2010). No measured shift was compared for Tl.", "limits": "There is no silicon channel, gate metal or fixed charge, and the layer was put at the interface by hand. The potentials have no explicit long-range electrostatics. PET-MAD's energies favour large dipoles more than r²SCAN's do, so it probably exaggerates differences between layers. The slab's free faces can set its gap. The melt's height is fixed by an assumed volume for each oxide, which the added thickness mostly repeats.", "note": "This is one small glass. Its step scatters from glass to glass by 0.6 to 1.2 V, depending on the layer, so only the mean of many is a prediction. A state's shares are as the DFT code divides it among the atoms, and another division would give other shares.", "zero_of_the_shifts": "The blank only adds HfO₂ to HfO₂, which should shift nothing, yet its vacuum step lies 0.26 ± 0.05 V from that of the stack with no layer, for an unknown cause. So the zero of these shifts is unsure by about that much, and those from the blank were mostly more negative than the measured ones.", "threshold_shift_of_all_cells_V": {"mean": -0.962, "standard_error": 0.072, "cells": 125, "mean_from_the_stack_with_no_layer": -0.69}, "r2SCAN": {"vacuum_step_hafnia_less_silica_eV": -0.042, "slab_gap_eV": 3.15, "highest_filled_state_shares": {"Si": 0.01, "O": 0.6, "Hf": 0.02, "Ti": 0.02, "Tl": 0.35}, "lowest_empty_state_shares": {"Si": 0.24, "O": 0.58, "Hf": 0.0, "Ti": 0.0, "Tl": 0.18}, "threshold_shift_V": -1.871, "largest_force_left_eV_per_angstrom": 0.083, "dopants": {"Ti": {"effective_coordination_number": 4.81, "oxygen_bond_angstrom": 1.866, "share_of_its_oxygens_on_Si": 0.3, "share_of_its_oxygens_on_Hf": 0.7}, "Tl": {"effective_coordination_number": 4.16, "oxygen_bond_angstrom": 2.653, "share_of_its_oxygens_on_Si": 0.71, "share_of_its_oxygens_on_Hf": 0.54}}, "Si_O_Si_bridges": 39, "oxygens_on_one_Si": 18, "O_O_bonds": 0}, "structure_from_the_learned_potentials": {"cell_angstrom": [10.5, 10.5, 29.0], "elements": "Si Si O O O O Si Si O Si Si Si O O Si O O O O O Si Si Si O Si Si O O Si Si O Si O O O O O Si Si O O O O O O O O O O O Si O Si O O O Si O O O Si O O O O O O O O Si Si O O O O O O O O Hf Hf O Hf Hf O O Hf O O Hf Hf O O O Hf O O O O O O O Hf O O Hf Hf Hf Hf O O Hf Hf O O O Hf Hf O O O O O O Hf O O Hf Hf O O O O Hf O O Hf O O O Hf O Hf O O Ti O O O O O Tl Ti Tl Tl Tl Tl O Tl", "tags": "010100010111011111010101011000001110111100011011101101011010000110011010122222112222222112211212121211111112222112212221112122121212211111221111111111111111111", "positions_angstrom": [[0.085, 1.847, 6.245], [1.243, 8.454, 9.336], [5.733, 1.923, 8.907], [10.093, 7.731, 12.65], [9.48, 2.924, 5.614], [9.494, 8.159, 6.185], [8.336, 3.964, 6.24], [9.326, 9.835, 18.989], [6.788, 7.422, 5.955], [3.329, 2.562, 11.473], [6.93, 1.789, 9.993], [2.542, 10.147, 11.529], [6.843, 3.628, 5.666], [1.924, 6.463, 13.142], [1.077, 7.909, 13.368], [2.791, 3.952, 12.122], [0.909, 8.398, 14.909], [5.831, 10.235, 13.423], [8.656, 5.58, 6.136], [4.665, 1.962, 12.195], [0.212, 9.227, 6.536], [9.482, 8.334, 11.217], [4.4, 2.756, 8.512], [7.09, 5.564, 9.854], [8.275, 7.118, 6.617], [7.03, 7.171, 9.51], [2.072, 9.581, 10.1], [4.267, 8.167, 5.174], [3.259, 9.254, 5.924], [3.869, 7.798, 8.292], [1.657, 8.867, 5.812], [5.261, 3.991, 5.927], [8.469, 5.128, 12.087], [5.425, 7.74, 9.312], [9.616, 9.899, 11.208], [4.216, 2.88, 5.302], [1.878, 9.184, 12.65], [7.248, 2.058, 16.323], [7.667, 6.992, 16.283], [3.594, 3.022, 9.907], [1.594, 2.156, 5.696], [10.28, 0.24, 6.049], [2.362, 7.375, 8.72], [4.153, 10.002, 11.506], [2.256, 1.287, 11.599], [8.092, 7.309, 8.237], [8.377, 1.521, 9.286], [4.067, 5.066, 14.116], [7.067, 3.172, 10.826], [3.715, 9.208, 7.494], [8.024, 4.494, 10.724], [0.129, 7.644, 10.178], [5.203, 6.975, 5.853], [3.954, 3.014, 16.402], [8.313, 3.641, 7.821], [6.578, 0.6, 11.041], [5.335, 0.451, 12.087], [0.012, 2.103, 7.846], [7.948, 7.862, 10.733], [4.516, 6.73, 7.292], [3.172, 1.799, 5.973], [5.078, 5.465, 5.227], [3.427, 1.845, 7.584], [1.535, 4.104, 14.386], [9.449, 3.816, 9.97], [3.462, 0.288, 5.416], [4.916, 3.97, 7.539], [5.822, 9.837, 19.434], [8.832, 2.336, 16.586], [9.313, 2.744, 8.715], [2.58, 4.915, 13.497], [0.502, 9.185, 8.154], [0.286, 9.695, 19.751], [4.3, 4.348, 22.014], [1.824, 2.592, 23.771], [4.632, 6.097, 23.825], [9.882, 2.59, 23.826], [1.824, 6.095, 23.772], [8.735, 0.839, 18.927], [9.402, 6.069, 18.472], [3.19, 9.594, 22.298], [7.072, 9.596, 23.77], [5.778, 7.843, 23.4], [0.526, 4.34, 23.401], [4.3, 0.845, 22.014], [1.772, 7.845, 21.813], [0.525, 7.841, 23.4], [2.894, 9.543, 20.134], [9.162, 6.381, 16.343], [0.528, 0.84, 23.401], [8.44, 9.593, 22.298], [0.133, 4.413, 18.114], [5.607, 5.987, 20.087], [9.552, 0.842, 22.013], [4.22, 2.781, 18.395], [7.023, 7.841, 21.813], [4.94, 9.68, 16.308], [1.824, 9.593, 23.771], [7.296, 0.649, 15.516], [7.074, 6.096, 23.773], [8.166, 2.781, 20.192], [2.902, 2.564, 20.155], [6.789, 4.388, 19.735], [5.476, 4.465, 18.079], [7.427, 8.332, 15.366], [1.547, 7.816, 19.702], [1.455, 4.3, 19.743], [3.189, 6.097, 22.299], [5.775, 0.843, 23.401], [4.632, 9.594, 23.825], [7.07, 2.593, 23.77], [0.693, 9.098, 16.829], [5.092, 4.614, 15.813], [9.883, 6.091, 23.823], [1.772, 4.344, 21.815], [2.427, 8.526, 17.82], [8.439, 2.591, 22.299], [8.44, 6.092, 22.298], [4.63, 2.597, 23.826], [8.262, 9.191, 20.059], [2.939, 4.393, 18.445], [6.568, 3.218, 15.466], [9.55, 4.339, 22.014], [5.597, 2.646, 19.987], [3.19, 2.596, 22.298], [7.022, 0.843, 21.814], [0.475, 2.433, 19.644], [5.775, 4.345, 23.402], [9.36, 2.804, 18.432], [7.02, 4.345, 21.815], [8.147, 6.158, 20.163], [1.772, 0.846, 21.814], [9.551, 7.842, 22.011], [6.621, 7.762, 19.702], [6.416, 1.787, 17.741], [0.368, 6.055, 20.044], [6.809, 1.066, 19.678], [2.92, 6.291, 20.038], [4.301, 7.846, 22.012], [9.882, 9.591, 23.825], [1.776, 0.801, 19.525], [7.498, 7.264, 17.924], [4.176, 9.502, 18.148], [4.893, 7.707, 18.612], [8.131, 4.416, 18.247], [6.295, 9.748, 15.155], [0.276, 7.542, 18.116], [3.501, 0.904, 18.329], [4.055, 6.096, 16.802], [1.07, 0.433, 17.564], [6.639, 5.941, 15.625], [1.084, 5.166, 10.42], [4.253, 5.914, 18.583], [1.591, 5.776, 16.264], [9.339, 0.967, 12.797], [6.565, 6.569, 12.984], [9.239, 4.322, 14.565], [9.306, 9.385, 17.447], [2.224, 1.795, 15.261]]}, "structure_after_r2SCAN": {"cell_angstrom": [10.5, 10.5, 29.0], "elements": "Si Si O O O O Si Si O Si Si Si O O Si O O O O O Si Si Si O Si Si O O Si Si O Si O O O O O Si Si O O O O O O O O O O O Si O Si O O O Si O O O Si O O O O O O O O Si Si O O O O O O O O Hf Hf O Hf Hf O O Hf O O Hf Hf O O O Hf O O O O O O O Hf O O Hf Hf Hf Hf O O Hf Hf O O O Hf Hf O O O O O O Hf O O Hf Hf O O O O Hf O O Hf O O O Hf O Hf O O Ti O O O O O Tl Ti Tl Tl Tl Tl O Tl", "tags": "010100010111011111010101011000001110111100011011101101011010000110011010122222112222222112211212121211111112222112212221112122121212211111221111111111111111111", "positions_angstrom": [[0.085, 1.847, 6.245], [1.244, 8.465, 9.341], [5.733, 1.923, 8.907], [10.064, 7.798, 12.65], [9.48, 2.924, 5.614], [9.494, 8.159, 6.185], [8.336, 3.964, 6.24], [9.287, 9.98, 18.929], [6.788, 7.422, 5.955], [3.308, 2.608, 11.454], [6.934, 1.806, 9.988], [2.526, 10.193, 11.498], [6.843, 3.628, 5.666], [1.88, 6.517, 13.107], [1.053, 7.974, 13.352], [2.776, 4.005, 12.092], [0.902, 8.487, 14.883], [5.772, 10.301, 13.412], [8.656, 5.58, 6.136], [4.648, 2.014, 12.167], [0.212, 9.227, 6.536], [9.475, 8.373, 11.205], [4.4, 2.756, 8.512], [7.09, 5.576, 9.835], [8.275, 7.118, 6.617], [7.028, 7.183, 9.51], [2.077, 9.607, 10.07], [4.267, 8.167, 5.174], [3.259, 9.254, 5.924], [3.869, 7.798, 8.292], [1.657, 8.867, 5.812], [5.261, 3.991, 5.927], [8.482, 5.17, 12.058], [5.417, 7.745, 9.304], [9.612, 9.936, 11.165], [4.216, 2.88, 5.302], [1.866, 9.226, 12.611], [7.223, 2.183, 16.268], [7.645, 7.112, 16.23], [3.586, 3.062, 9.886], [1.594, 2.156, 5.696], [10.28, 0.24, 6.049], [2.362, 7.375, 8.72], [4.138, 10.056, 11.457], [2.238, 1.333, 11.552], [8.092, 7.309, 8.237], [8.372, 1.523, 9.273], [4.046, 5.158, 14.064], [7.079, 3.194, 10.806], [3.715, 9.208, 7.494], [8.035, 4.517, 10.709], [0.135, 7.657, 10.187], [5.203, 6.975, 5.853], [3.912, 3.16, 16.36], [8.313, 3.641, 7.821], [6.576, 0.628, 11.044], [5.308, 0.499, 12.062], [0.012, 2.103, 7.846], [7.945, 7.888, 10.716], [4.516, 6.73, 7.292], [3.172, 1.799, 5.973], [5.078, 5.465, 5.227], [3.427, 1.845, 7.584], [1.531, 4.135, 14.355], [9.456, 3.822, 9.958], [3.462, 0.288, 5.416], [4.916, 3.97, 7.539], [5.788, 9.99, 19.398], [8.804, 2.479, 16.532], [9.313, 2.744, 8.715], [2.551, 4.974, 13.475], [0.502, 9.185, 8.154], [0.249, 9.842, 19.683], [4.254, 4.507, 21.959], [1.777, 2.752, 23.716], [4.586, 6.257, 23.77], [9.836, 2.75, 23.771], [1.778, 6.254, 23.717], [8.707, 0.987, 18.879], [9.377, 6.212, 18.424], [3.143, 9.754, 22.244], [7.026, 9.755, 23.715], [5.731, 8.003, 23.345], [0.48, 4.499, 23.346], [4.254, 1.005, 21.96], [1.726, 8.004, 21.758], [0.479, 8.0, 23.345], [2.854, 9.704, 20.08], [9.142, 6.508, 16.298], [0.482, 1.0, 23.346], [8.394, 9.753, 22.243], [0.11, 4.559, 18.063], [5.564, 6.124, 20.024], [9.506, 1.001, 21.958], [4.177, 2.93, 18.36], [6.976, 8.0, 21.758], [4.95, 9.83, 16.307], [1.777, 9.752, 23.716], [7.284, 0.78, 15.442], [7.028, 6.256, 23.718], [8.13, 2.929, 20.134], [2.864, 2.726, 20.095], [6.758, 4.534, 19.679], [5.451, 4.597, 18.015], [7.418, 8.445, 15.298], [1.512, 7.97, 19.652], [1.424, 4.458, 19.693], [3.143, 6.256, 22.244], [5.729, 1.003, 23.346], [4.585, 9.753, 23.77], [7.024, 2.752, 23.715], [0.666, 9.257, 16.787], [5.074, 4.734, 15.779], [9.837, 6.251, 23.768], [1.726, 4.503, 21.76], [2.391, 8.694, 17.769], [8.393, 2.75, 22.244], [8.394, 6.251, 22.243], [4.583, 2.756, 23.772], [8.224, 9.337, 19.995], [2.913, 4.554, 18.394], [6.534, 3.333, 15.399], [9.504, 4.499, 21.96], [5.564, 2.786, 19.927], [3.144, 2.755, 22.243], [6.976, 1.002, 21.759], [0.443, 2.588, 19.599], [5.728, 4.504, 23.347], [9.334, 2.948, 18.382], [6.974, 4.505, 21.76], [8.103, 6.319, 20.102], [1.726, 1.005, 21.759], [9.505, 8.002, 21.956], [6.583, 7.91, 19.654], [6.405, 1.922, 17.687], [0.323, 6.204, 19.997], [6.783, 1.213, 19.631], [2.878, 6.449, 19.98], [4.255, 8.005, 21.957], [9.836, 9.751, 23.77], [1.732, 0.962, 19.474], [7.439, 7.388, 17.858], [4.142, 9.659, 18.135], [4.844, 7.864, 18.591], [8.107, 4.558, 18.195], [6.28, 9.862, 15.138], [0.25, 7.69, 18.064], [3.463, 1.056, 18.274], [4.063, 6.249, 16.743], [1.026, 0.604, 17.511], [6.63, 6.058, 15.548], [1.121, 5.18, 10.347], [4.232, 6.066, 18.531], [1.575, 5.891, 16.228], [9.245, 1.031, 12.754], [6.474, 6.626, 12.959], [9.225, 4.44, 14.537], [9.273, 9.525, 17.388], [2.331, 1.826, 15.19]]}, "run_times": ["melt and quench of 2 cells with the learned potential PET-MAD, 64 runs (159 atoms): 1,997 to 5,311 s each on 4 vCPUs (AMD EPYC, Intel Xeon).", "r²SCAN relaxation, 125 runs (159 atoms): 112 to 1,273 s each on 16 vCPUs (AMD EPYC, Intel Xeon).", "HSE06 single point, 4 runs (159 atoms): 459 to 720 s each on 16 vCPUs (AMD EPYC)."]}